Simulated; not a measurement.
{"formula": "BaSm2O4", "space_group": "Pnma", "property": "phonon spectrum", "method": {"name": "harmonic phonons by finite displacements in r²SCAN", "program": "Our DFT code for the forces and phonopy 4.13 for the interpolation, with our own scripts for the force constants and sums", "known_error": "In our tests of r²SCAN on insulators without moments, the highest optical frequency at Γ, without any longitudinal shift, was typically 1.3% from the measured one (91 crystals) and the entropy at 298 K 1.2% (62), with nine in ten within about 6 and 4%, but one soft polar mode was 30% too low."}, "notes": ["The force constants are from frozen waves at 8 distinct wavevectors, on a superlattice that is at least 7 Å across.", "The LO–TO splitting is from Born charges and ε∞ found by perturbation theory in our DFT code with r²SCAN.", "The optical frequencies at Γ are without the shift of the longitudinal modes.", "On a superlattice under 10 Å across the displacements may be off by 5% or more, since it has few of the long waves on which they rest.", "The sums over the modes are given whether or not the crystal survives to each temperature, and leave out anharmonicity and thermal expansion.", "The sums also lack the part of the 4f electrons that are held in the core.", "An instability between the calculated wavevectors could be missed, as could a weak one to a uniform strain.", "The Debye temperature is that of a Debye spectrum with the same mean frequency, and can lie far from the usual one, which rests on the sound waves.", "The dispersion's lines are in the reciprocal axes of the conventional cell, and run from Γ up to the wave that doubles the primitive cell. A point with * is interpolated, which is least sure for the lowest branches, and can make a real mode imaginary. At ζ = 0 the longitudinal modes have their shift for that direction. On a superlattice under 10 Å across, a low mode with * can be off by half or more, as one was in our test of HfVGe.", "Wavevectors q are in the reciprocal axes of the conventional cell.", "Our tests of these vibrations against measurement had no crystal with a partly filled 4f shell in the core.", "The remaining notes are on the crystal's structure and ground state.", "Sm is calculated as trivalent, with its 4f electrons held in the core, so their moment and levels are left out. Its PAW file is pslibrary's, regenerated with an added f projector that was set by agreement with VASP.", "Sm's empty 4f level may really lie below the conduction band, and narrow the gap.", "The gap in r²SCAN is usually too narrow, unless a real 4f level lies inside it."], "caution": "The crystal's structure or ground state is in some doubt; see the notes after the results.", "structure": {"cell": {"a": 10.553, "b": 3.554, "c": 12.365}, "sites": [["Ba", "4c", 0.2483, 0.25, 0.1479], ["Sm", "4c", 0.0779, 0.25, 0.3888], ["Sm", "4c", 0.0765, 0.25, 0.8888], ["O", "4c", 0.0709, 0.25, 0.5759], ["O", "4c", 0.2888, 0.25, 0.8333], ["O", "4c", 0.3795, 0.25, 0.5184], ["O", "4c", 0.484, 0.25, 0.2827]], "relaxed_in": "r²SCAN", "starting_structure": "a calculated one from the Materials Project"}, "values": {"has_imaginary_modes": false, "highest_frequency_cm-1": 574, "optical_frequencies_at_gamma_cm-1": [49, 56, 62, 62, 63, 66, 66, 68, 72, 76, 76, 82, 85, 86, 86, 93, 95, 98, 100, 105, 117, 120, 124, 133, 136, 148, 154, 160, 161, 164, 166, 178, 181, 186, 190, 206, 216, 229, 234, 241, 246, 249, 256, 258, 258, 259, 266, 275, 284, 287, 291, 300, 312, 318, 324, 327, 339, 339, 349, 351, 352, 366, 382, 384, 384, 385, 385, 398, 404, 405, 438, 442, 451, 453, 515, 519, 525, 555, 560, 566, 566], "highest_longitudinal_frequency_at_gamma_cm-1": 574, "frequencies_at_zone_boundary_cm-1": {"q = (0, 0, 1/2)": [35, 35, 35, 35, 57, 57, 66, 66, 67, 67, 73, 73, 78, 78, 80, 80, 83, 83, 86, 86, 97, 97, 113, 113, 121, 121, 136, 136, 152, 152, 164, 164, 168, 168, 179, 179, 185, 185, 217, 217, 237, 237, 246, 246, 249, 249, 258, 258, 273, 273, 287, 287, 290, 290, 313, 313, 326, 326, 336, 336, 350, 350, 352, 352, 384, 384, 385, 385, 391, 391, 404, 404, 441, 441, 451, 451, 512, 512, 527, 527, 560, 560, 571, 571], "q = (1/2, 0, 0)": [39, 39, 41, 41, 54, 54, 63, 63, 70, 70, 72, 72, 75, 75, 83, 83, 85, 85, 94, 94, 97, 97, 113, 113, 119, 119, 133, 133, 149, 149, 162, 162, 166, 166, 184, 184, 187, 187, 206, 206, 234, 234, 250, 250, 251, 251, 260, 260, 277, 277, 287, 287, 300, 300, 308, 308, 325, 325, 348, 348, 350, 350, 361, 361, 373, 373, 384, 384, 385, 385, 398, 398, 437, 437, 451, 451, 516, 516, 528, 528, 558, 558, 567, 567], "q = (1/2, 0, 1/2)": [48, 48, 48, 48, 51, 51, 55, 55, 63, 63, 71, 71, 85, 85, 88, 88, 95, 95, 96, 96, 97, 97, 106, 106, 113, 113, 115, 115, 155, 155, 162, 162, 166, 166, 184, 184, 197, 197, 204, 204, 240, 240, 242, 242, 253, 253, 262, 262, 280, 280, 286, 286, 298, 298, 299, 299, 325, 325, 350, 350, 358, 358, 358, 358, 377, 377, 385, 385, 385, 385, 395, 395, 438, 438, 451, 451, 516, 516, 528, 528, 560, 560, 567, 567], "q = (0, 1/2, 1/2)": [72, 72, 74, 74, 79, 79, 80, 80, 107, 107, 109, 109, 114, 114, 116, 116, 118, 118, 128, 128, 135, 135, 138, 138, 144, 144, 156, 156, 173, 173, 189, 189, 194, 194, 199, 199, 205, 205, 208, 208, 228, 228, 239, 239, 264, 264, 272, 272, 291, 291, 299, 299, 308, 308, 317, 317, 332, 332, 343, 343, 354, 354, 358, 358, 375, 375, 382, 382, 386, 386, 397, 397, 412, 412, 416, 416, 498, 498, 504, 504, 507, 507, 520, 520], "q = (0, 1/2, 0)": [73, 73, 75, 75, 80, 80, 80, 80, 104, 104, 105, 105, 114, 114, 120, 120, 121, 121, 123, 123, 137, 137, 140, 140, 147, 147, 152, 152, 173, 173, 190, 190, 195, 195, 200, 200, 205, 205, 208, 208, 227, 227, 239, 239, 267, 267, 268, 268, 293, 293, 301, 301, 305, 305, 316, 316, 328, 328, 345, 345, 351, 351, 365, 365, 365, 365, 385, 385, 388, 388, 400, 400, 412, 412, 416, 416, 500, 500, 501, 501, 512, 512, 515, 515], "q = (1/2, 1/2, 1/2)": [73, 73, 73, 73, 79, 79, 79, 79, 108, 108, 108, 108, 116, 116, 116, 116, 124, 124, 124, 124, 136, 136, 136, 136, 149, 149, 149, 149, 180, 180, 180, 180, 199, 199, 199, 199, 207, 207, 207, 207, 232, 232, 232, 232, 277, 277, 277, 277, 290, 290, 290, 290, 305, 305, 305, 305, 342, 342, 342, 342, 357, 357, 357, 357, 373, 373, 373, 373, 402, 402, 402, 402, 407, 407, 407, 407, 499, 499, 499, 499, 515, 515, 515, 515], "q = (1/2, 1/2, 0)": [74, 74, 74, 74, 80, 80, 80, 80, 103, 103, 103, 103, 116, 116, 116, 116, 129, 129, 129, 129, 140, 140, 140, 140, 145, 145, 145, 145, 180, 180, 180, 180, 200, 200, 200, 200, 207, 207, 207, 207, 231, 231, 231, 231, 279, 279, 279, 279, 286, 286, 286, 286, 306, 306, 306, 306, 342, 342, 342, 342, 362, 362, 362, 362, 368, 368, 368, 368, 401, 401, 401, 401, 409, 409, 409, 409, 501, 501, 501, 501, 514, 514, 514, 514]}, "dispersion_cm-1": {"(ζ, 0, 0)": {"ζ = 0": [0, 0, 0, 49, 56, 62, 62, 63, 66, 67, 70, 72, 76, 76, 82, 85, 86, 86, 93, 95, 98, 100, 105, 119, 120, 124, 136, 146, 148, 154, 160, 161, 165, 166, 178, 181, 186, 190, 211, 216, 229, 236, 241, 246, 249, 258, 258, 259, 266, 275, 284, 287, 291, 300, 312, 318, 324, 327, 339, 339, 349, 351, 352, 366, 374, 382, 384, 384, 385, 385, 399, 405, 436, 442, 451, 453, 513, 519, 525, 531, 556, 560, 566, 566], "ζ = 1/4*": [21, 21, 37, 49, 55, 56, 59, 62, 66, 68, 69, 74, 76, 76, 83, 85, 87, 90, 94, 94, 99, 102, 105, 107, 123, 129, 132, 133, 151, 155, 161, 163, 163, 164, 180, 181, 185, 196, 200, 214, 230, 239, 244, 247, 249, 255, 259, 262, 271, 277, 286, 290, 290, 300, 310, 313, 324, 326, 344, 345, 349, 351, 355, 365, 366, 384, 384, 384, 385, 385, 398, 401, 436, 440, 451, 452, 514, 518, 526, 530, 557, 560, 567, 567], "ζ = 1/2": [39, 39, 41, 41, 54, 54, 63, 63, 70, 70, 72, 72, 75, 75, 83, 83, 85, 85, 94, 94, 97, 97, 113, 113, 119, 119, 133, 133, 149, 149, 162, 162, 166, 166, 184, 184, 187, 187, 206, 206, 234, 234, 250, 250, 251, 251, 260, 260, 277, 277, 287, 287, 300, 300, 308, 308, 325, 325, 348, 348, 350, 350, 361, 361, 373, 373, 384, 384, 385, 385, 398, 398, 437, 437, 451, 451, 516, 516, 528, 528, 558, 558, 567, 567]}, "(0, ζ, 0)": {"ζ = 0": [0, 0, 0, 49, 56, 62, 63, 63, 66, 67, 68, 72, 76, 76, 82, 85, 86, 86, 93, 95, 98, 100, 105, 117, 120, 124, 133, 136, 148, 154, 160, 161, 164, 166, 178, 181, 186, 190, 206, 216, 234, 241, 246, 249, 256, 258, 258, 259, 266, 275, 284, 287, 291, 300, 312, 318, 324, 326, 339, 339, 349, 351, 352, 366, 373, 382, 384, 385, 385, 399, 404, 405, 438, 442, 451, 453, 515, 519, 525, 530, 555, 560, 566, 566], "ζ = 1/4*": [54, 55, 68, 70, 75, 79, 83, 86, 87, 88, 95, 98, 103, 108, 110, 112, 113, 118, 118, 124, 128, 129, 137, 137, 146, 147, 153, 153, 156, 158, 164, 166, 166, 167, 177, 182, 183, 184, 202, 203, 237, 244, 252, 253, 257, 258, 283, 286, 304, 308, 308, 313, 317, 321, 321, 323, 330, 333, 336, 340, 343, 349, 357, 360, 371, 384, 384, 386, 389, 395, 404, 406, 408, 419, 429, 430, 488, 499, 500, 517, 522, 523, 526, 528], "ζ = 1/2": [73, 73, 75, 75, 80, 80, 80, 80, 104, 104, 105, 105, 114, 114, 120, 120, 121, 121, 123, 123, 137, 137, 140, 140, 147, 147, 152, 152, 173, 173, 190, 190, 195, 195, 200, 200, 205, 205, 208, 208, 227, 227, 239, 239, 267, 267, 268, 268, 293, 293, 301, 301, 305, 305, 316, 316, 328, 328, 345, 345, 351, 351, 365, 365, 365, 365, 385, 385, 388, 388, 400, 400, 412, 412, 416, 416, 500, 500, 501, 501, 512, 512, 515, 515]}, "(0, 0, ζ)": {"ζ = 0": [0, 0, 0, 49, 56, 62, 62, 63, 66, 67, 68, 72, 76, 76, 82, 85, 86, 86, 93, 95, 98, 100, 105, 117, 124, 126, 133, 141, 148, 154, 160, 161, 164, 166, 178, 181, 186, 190, 206, 216, 229, 234, 241, 249, 256, 258, 258, 259, 266, 275, 284, 287, 291, 300, 312, 318, 324, 327, 337, 339, 339, 349, 351, 352, 382, 384, 384, 385, 385, 399, 404, 405, 438, 440, 451, 453, 511, 515, 525, 528, 555, 566, 566, 574], "ζ = 1/4*": [18, 19, 34, 45, 52, 56, 60, 65, 67, 70, 70, 75, 76, 78, 79, 83, 85, 86, 90, 94, 99, 100, 104, 108, 124, 130, 134, 136, 151, 153, 162, 163, 166, 167, 178, 180, 186, 188, 211, 217, 231, 238, 243, 245, 255, 255, 257, 258, 269, 275, 285, 288, 291, 295, 307, 324, 325, 327, 328, 338, 349, 349, 351, 352, 384, 384, 385, 385, 385, 396, 404, 405, 439, 440, 451, 452, 511, 514, 526, 528, 556, 564, 568, 573], "ζ = 1/2": [35, 35, 35, 35, 57, 57, 66, 66, 67, 67, 73, 73, 78, 78, 80, 80, 83, 83, 86, 86, 97, 97, 113, 113, 121, 121, 136, 136, 152, 152, 164, 164, 168, 168, 179, 179, 185, 185, 217, 217, 237, 237, 246, 246, 249, 249, 258, 258, 273, 273, 287, 287, 290, 290, 313, 313, 326, 326, 336, 336, 350, 350, 352, 352, 384, 384, 385, 385, 391, 391, 404, 404, 441, 441, 451, 451, 512, 512, 527, 527, 560, 560, 571, 571]}}, "density_of_states": {"bin_width_cm-1": 40, "percent_of_modes": [0, 9, 14, 11, 10, 4, 8, 9, 9, 9, 6, 1, 6, 3, 0]}, "mean_frequency_cm-1": 253, "mean_frequency_by_element_cm-1": {"Ba": 106, "Sm": 140, "O": 345}, "debye_temperature_of_the_mean_frequency_K": 484, "widest_gap_cm-1": 32, "branch_groups": [{"branches": 40, "range_cm-1": [0, 217], "kinetic_energy_percent": {"Sm": 56, "Ba": 30, "O": 14}}, {"branches": 36, "range_cm-1": [227, 453], "kinetic_energy_percent": {"O": 96}}, {"branches": 8, "range_cm-1": [485, 574], "kinetic_energy_percent": {"O": 97}}], "zero_point_energy_meV_per_atom": 47.0, "vibrational_free_energy_meV_per_atom": {"50 K": 47, "100 K": 44, "200 K": 30, "298 K": 7, "600 K": -104, "1000 K": -308}, "vibrational_entropy_J_per_K_mol_atoms": {"50 K": 2.5, "100 K": 8.0, "200 K": 18.4, "298 K": 26.5, "600 K": 42.6, "1000 K": 55.0}, "isochoric_heat_capacity_J_per_K_mol_atoms": {"50 K": 5.1, "100 K": 11.3, "200 K": 18.6, "298 K": 21.5, "600 K": 24.0, "1000 K": 24.6}, "isochoric_specific_heat_at_298_K_J_per_g_K": 0.3, "mean_on_site_force_constant_N_per_m": {"Ba": 107, "Sm": 217, "O": 123}, "rms_displacement_along_one_axis_at_298_K_Å": {"Ba": 0.085, "Sm": 0.069, "O": 0.087}, "rms_displacement_along_one_axis_at_0_K_Å": {"Ba": 0.036, "Sm": 0.031, "O": 0.059}, "rms_displacement_by_axis_at_298_K_Å": {"Ba": {"a": 0.083, "b": 0.083, "c": 0.088}, "Sm": {"a": 0.073, "b": 0.064, "c": 0.07}, "O": {"a": 0.092, "b": 0.079, "c": 0.089}}}, "ground_state": {"method": "r²SCAN", "program": "our DFT code", "energy_above_hull_meV_per_atom": 0, "magnetic_order_without_4f_moments": "none"}, "notes_on_the_results": {"notes": ["The zone's boundary is listed only where a wave doubles the cell. The softest mode there has 55% of its kinetic energy on Sm and 36% on Ba, and moves the atoms mostly along b. Ba moves furthest.", "The remaining notes are on the crystal's structure and ground state.", "Learned potentials relaxed some other structures of this formula and put them higher, and DFT didn't calculate them, so one may still be lower."]}, "run_times": {"this_property": ["Our DFT code, r²SCAN single point (28 atoms, 32 k-points): 41 s on 4 vCPUs (AMD EPYC).", "Our DFT code, r²SCAN single point, 114 runs: from 15 s (28 atoms, 32 k-points) to 49 s (56 atoms, 16 k-points) on 16 vCPUs (AMD EPYC), summing to 58 min.", "Our DFT code, r²SCAN DFPT permittivity and Born charges with their ground state (28 atoms, 24 k-points, 24-point k-mesh for the field's response in a reduced basis): 4.5 min on 16 vCPUs (AMD EPYC).", "phonopy, phonon spectrum and thermal properties from given force constants (28 atoms): 9 s on 4 vCPUs (Intel Xeon).", "phonopy, phonon density of states from given force constants (28 atoms): 2 s on 4 vCPUs (Intel Xeon).", "phonopy, phonon dispersion from given force constants (28 atoms): 2 s on 4 vCPUs (Intel Xeon).", "Together these used 17 vCPU-hours."]}}